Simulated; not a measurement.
{"material": "TiB on diamond(001)", "family": "contacts to diamond", "design": {"semiconductor": "diamond", "face": "(001)", "contact": "TiB", "termination": null}, "name": "TiB on diamond(001)", "semiconductor": "diamond", "semiconductor_face": "(001)", "contact": "TiB", "contact_structure": "relaxed from COD 9008946", "contact_space_group": "Pnma", "spin": "none, so any magnetic order is left out", "terminating_element": null, "segregated_element": null, "method": "Periodic cells of alternating semiconductor and contact, each with two interfaces and its own orientation of the contact, which takes the strain. The learned potential PET-MAD chose each cell's endings and arrangement. Our DFT code then relaxed all but the semiconductor's middle in r²SCAN (PAW, 480 eV). A barrier joins r²SCAN's Fermi level to the bulk's HSE06 band edges through the electrostatic potential in that middle, with spin–orbit coupling in the valence edge. It and the interface energy are means of the cell's two interfaces. The interface energy is against the bulk semiconductor and the strained contact, whose strain energy is the learned potential's, at the chemical potentials given, which are in the middle of any range that is left free, and against the pure element for any added atoms. That with no reservoir has each cell at the potentials that favour it least, of those that the two crystals allow. A relaxation has settled once its forces are under 0.12 eV/Å and the next step promises under 0.03 eV, or once they are under 0.35 eV/Å and two steps have gained under 0.03 eV.", "check_against_measurements": {"summary": "This method failed its comparison with measurements on such contacts. Against published hole barriers of 38 contacts on bare or terminated diamond, it was 0.62 eV off (root mean square), and 0.31 eV too high on average. The difference between two contacts or terminations was 0.66 eV off, which ties with the 0.67 eV of predicting none. Compounds and interface energies are unchecked. That comparison came before terminated faces were made to keep their order, and a rerun of most of those cases was no better. The calculated gap is 5.30 eV, against a measured 5.47 (as quoted by Baumann and Nemanich, Journal of Applied Physics 83, 2072, 1998). So these values are this method's, and aren't known to be a real contact's.", "properties": {}}, "notes": ["every interface is clean and at 0 K; the search lets the outer 3 to 4 Å of each crystal mix, which for a reactive metal can take up most or all of the contact, as that may be only 11 Å thick", "the search is short and can miss the lowest arrangement, and the barriers have no image lowering or band bending", "the k-mesh is shifted to leave out the zone's centre, so states at a band's very edge aren't sampled; a negative barrier means that the Fermi level lies in the band, and its size is rough", "VASP supplied the band edges' small steps from the k-mesh to the true extrema, and the spin–orbit shift"], "electron_barrier_eV": 3.71, "hole_barrier_eV": 1.59, "hse06_band_gap_eV": 5.3, "interface_energy_J_per_m2": 3.3, "interface_energy_with_no_reservoir_J_per_m2": 4.31, "values_are": "means over the cells", "cells_without_a_result": 0, "barrier_standard_error_eV": 0.14, "barrier_standard_error_is": "from these cells' scatter", "chemical_potentials_against_the_elements_eV": {"C": 0.0, "Ti": -0.9, "B": -0.9}, "cells": [{"contact_face": "(100)", "contact_strains_percent": [4.8, -2.0], "area_angstrom2": 57.1, "formula": "C200B32Ti40", "electron_barrier_eV": 3.56, "hole_barrier_eV": 1.73, "interface_energy_J_per_m2": 3.49, "k_mesh": [4, 4, 1], "largest_force_eV_per_angstrom": 0.317, "relaxation_settled": true, "thickest_mixed_layer_angstrom": 0.0, "contact_atoms": 72, "contact_atoms_over_3.6_angstrom_from_the_semiconductors": 42, "structure_from_the_learned_potential": {"lattice_angstrom": [[-7.553, 0.0, 0.0], [-2.518, -7.553, 0.0], [-3.775, -2.213, 34.212]], "species": ["Ti", "Ti", "Ti", "Ti", "B", "B", "B", "B", "B", "B", "B", "B", "Ti", "Ti", "Ti", "Ti", "Ti", "Ti", "Ti", "Ti", "C", "C", "C", "C", "C", "C", "C", "C", "C", "C", "C", "C", "C", "C", "C", "C", "C", "C", "C", "C", "C", "C", "C", "C", "C", "C", "C", "C", "C", "C", "C", "C", "C", "C", "C", "C", "C", "C", "C", "C", "C", "C", "C", "C", "C", "C", "C", "C", "C", "C", "C", "C", "C", "C", "C", "C", "C", "C", "C", "C", "C", "C", "C", "C", "C", "C", "C", "C", "C", "C", "C", "C", "C", "C", "C", "C", "C", "C", "C", "C", "C", "C", "C", "C", "C", "C", "C", "C", "C", "C", "C", "C", "C", "C", "C", "C", "C", "C", "C", "C", "C", "C", "C", "C", "C", "C", "C", "C", "C", "C", "C", "C", "C", "C", "C", "C", "C", "C", "C", "C", "C", "C", "C", "C", "C", "C", "C", "C", "C", "C", "C", "C", "C", "C", "C", "C", "C", "C", "C", "C", "C", "C", "C", "C", "C", "C", "C", "C", "C", "C", "C", "C", "C", "C", "C", "C", "C", "C", "C", "C", "C", "C", "C", "C", "C", "C", "C", "C", "C", "C", "C", "C", "C", "C", "C", "C", "C", "C", "C", "C", "C", "C", "C", "C", "C", "C", "C", "C", "C", "C", "C", "C", "C", "C", "C", "C", "C", "C", "C", "C", "Ti", "Ti", "Ti", "Ti", "Ti", "Ti", "Ti", "Ti", "B", "B", "B", "B", "B", "B", "B", "B", "Ti", "Ti", "Ti", "Ti", "Ti", "Ti", "Ti", "Ti", "B", "B", "B", "B", "B", "B", "B", "B", "Ti", "Ti", "Ti", "Ti", "Ti", "Ti", "Ti", "Ti", "B", "B", "B", "B", "B", "B", "B", "B", "Ti", "Ti", "Ti", "Ti"], "cartesian_positions_angstrom": [[-8.204, -4.407, -14.093], [-3.163, -6.321, -14.058], [-5.656, -2.521, -14.048], [-3.144, -0.655, -14.019], [-6.894, -6.383, -13.227], [-4.351, -4.509, -13.162], [-1.894, -2.576, -13.161], [-6.905, -0.718, -13.133], [-7.652, -2.42, -12.865], [-2.624, -4.341, -12.859], [-5.137, -0.516, -12.839], [-5.108, -6.188, -12.823], [-6.269, -4.372, -11.972], [-8.867, -6.266, -11.925], [-1.242, -0.669, -11.763], [-3.761, -2.485, -11.613], [-1.284, -3.603, -11.268], [-6.341, -7.156, -11.166], [-6.278, -1.757, -11.161], [-3.803, -5.317, -11.008], [-7.536, -5.199, -10.575], [-5.047, -3.793, -9.918], [-2.595, -3.763, -9.837], [-7.462, -3.865, -9.821], [-2.521, -6.735, -9.761], [-4.947, -1.162, -9.759], [-7.562, -0.792, -9.752], [-2.519, -0.819, -9.723], [-7.59, -6.323, -9.668], [-5.028, -6.701, -9.639], [-3.794, -3.781, -9.005], [-1.28, -3.76, -8.985], [-6.248, -3.785, -8.972], [-6.261, -1.194, -8.932], [-1.244, -1.152, -8.918], [-3.763, -1.2, -8.889], [-3.777, -6.374, -8.878], [-8.834, -6.375, -8.884], [-6.297, -6.371, -8.838], [-1.241, -2.482, -8.086], [-6.293, -2.508, -8.064], [-8.84, -5.052, -8.057], [-3.786, -5.052, -8.038], [-3.774, -2.51, -8.042], [-6.264, -5.047, -8.026], [-8.783, -7.553, -7.941], [-1.246, -0.004, -7.907], [-6.318, -7.563, -7.908], [-7.544, -2.507, -7.159], [-2.508, -2.511, -7.168], [-7.555, -5.042, -7.15], [-5.037, -2.51, -7.151], [-2.521, -5.031, -7.151], [-5.029, -5.043, -7.13], [-7.538, -0.003, -7.072], [-5.036, -7.558, -7.063], [-5.039, -0.01, -7.055], [-7.563, -3.777, -6.265], [-2.519, -3.77, -6.261], [-5.022, -3.775, -6.251], [-2.512, -6.281, -6.219], [-7.544, -1.265, -6.221], [-7.559, -6.288, -6.211], [-2.515, -1.274, -6.22], [-5.027, -6.29, -6.211], [-5.036, -1.275, -6.208], [-6.294, -3.771, -5.369], [-1.263, -3.774, -5.357], [-3.769, -3.772, -5.349], [-3.77, -6.292, -5.329], [-1.255, -1.27, -5.34], [-6.294, -1.278, -5.328], [-8.815, -6.282, -5.328], [-6.29, -6.281, -5.336], [-3.772, -1.268, -5.33], [-1.259, -2.517, -4.451], [-8.813, -5.029, -4.447], [-6.296, -5.026, -4.454], [-3.774, -5.034, -4.448], [-3.774, -7.559, -4.445], [-3.776, -2.519, -4.446], [-6.296, -7.549, -4.446], [-6.295, -2.529, -4.446], [-6.295, -0.003, -4.447], [-2.518, -5.036, -3.561], [-2.518, -2.518, -3.561], [-7.553, -5.036, -3.561], [-7.553, -2.518, -3.561], [-7.553, 0.0, -3.561], [-5.036, -5.036, -3.561], [-5.036, -2.518, -3.561], [-5.036, 0.0, -3.561], [-2.518, 0.0, -3.561], [-2.518, -3.777, -2.67], [-2.518, -1.259, -2.67], [-7.553, -3.777, -2.67], [-7.553, -1.259, -2.67], [-2.518, -6.294, -2.67], [-5.036, -3.777, -2.67], [-5.036, -1.259, -2.67], [-7.553, -6.294, -2.67], [-5.036, -6.294, -2.67], [-8.812, -6.294, -1.78], [-1.259, -3.777, -1.78], [-6.294, -6.294, -1.78], [-6.294, -3.777, -1.78], [-6.294, -1.259, -1.78], [-3.777, -6.294, -1.78], [-3.777, -3.777, -1.78], [-3.777, -1.259, -1.78], [-1.259, -1.259, -1.78], [-8.812, -5.036, -0.89], [-1.259, -2.518, -0.89], [-6.294, -5.036, -0.89], [-6.294, -2.518, -0.89], [-6.294, 0.0, -0.89], [-3.777, -5.036, -0.89], [-3.777, -2.518, -0.89], [-3.777, 0.0, -0.89], [-1.259, 0.0, -0.89], [-7.553, -7.553, 0.0], [-7.553, -5.036, 0.0], [-5.036, -7.553, 0.0], [-5.036, -5.036, 0.0], [-5.036, -2.518, 0.0], [-2.518, -7.553, 0.0], [-2.518, -5.036, 0.0], [-2.518, -2.518, 0.0], [-7.553, -2.518, 0.0], [-7.553, -6.294, 0.89], [-7.553, -3.777, 0.89], [-5.036, -6.294, 0.89], [-5.036, -3.777, 0.89], [-5.036, -1.259, 0.89], [-2.518, -6.294, 0.89], [-2.518, -3.777, 0.89], [-2.518, -1.259, 0.89], [-7.553, -1.259, 0.89], [-3.777, -1.259, 1.78], [-6.294, -6.294, 1.78], [-1.259, -1.259, 1.78], [-3.777, -6.294, 1.78], [-3.777, -3.777, 1.78], [-6.294, -1.259, 1.78], [-8.812, -6.294, 1.78], [-8.812, -3.777, 1.78], [-6.294, -3.777, 1.78], [-6.294, -7.553, 2.67], [-6.294, -5.036, 2.67], [-3.777, -7.553, 2.67], [-3.777, -5.036, 2.67], [-3.777, -2.518, 2.67], [-8.812, -7.553, 2.67], [-8.812, -5.036, 2.67], [-1.259, -2.518, 2.67], [-6.294, -2.518, 2.67], [-2.518, -2.518, 3.561], [-2.518, 0.0, 3.561], [-7.553, -2.518, 3.561], [-2.518, -7.553, 3.561], [-2.518, -5.036, 3.561], [-5.036, -2.518, 3.561], [-7.553, -7.553, 3.561], [-7.553, -5.036, 3.561], [-5.036, -5.036, 3.561], [-7.553, -3.767, 4.436], [-7.555, -6.306, 4.44], [-2.515, -3.765, 4.441], [-2.517, -6.307, 4.44], [-5.037, -3.769, 4.442], [-5.032, -6.305, 4.442], [-5.034, -1.254, 4.464], [-2.518, -1.258, 4.462], [-7.557, -1.256, 4.464], [-3.773, -3.776, 5.324], [-8.816, -6.298, 5.32], [-3.773, -6.315, 5.327], [-6.297, -3.773, 5.315], [-1.258, -3.773, 5.323], [-6.293, -6.3, 5.318], [-6.295, -1.259, 5.353], [-3.773, -1.249, 5.361], [-1.267, -1.258, 5.366], [-6.291, -5.037, 6.169], [-3.767, -5.053, 6.177], [-8.817, -5.042, 6.176], [-6.293, -2.525, 6.236], [-3.792, -2.516, 6.243], [-8.808, -7.544, 6.251], [-1.269, -2.521, 6.253], [-3.778, -7.551, 6.275], [-3.779, 0.015, 6.261], [-5.025, -5.044, 7.02], [-7.569, -5.04, 7.016], [-2.5, -5.038, 7.053], [-7.532, -2.53, 7.129], [-5.048, -2.533, 7.144], [-2.56, -2.534, 7.151], [-7.549, -7.535, 7.147], [-2.516, -7.551, 7.162], [-5.04, -7.525, 7.19], [-7.558, -3.85, 7.949], [-5.039, -3.855, 7.984], [-2.548, -3.853, 7.988], [-7.55, -6.229, 7.998], [-5.028, -6.196, 8.025], [-2.493, -6.24, 8.037], [-7.516, -1.268, 8.083], [-2.546, -1.25, 8.091], [-5.062, -1.256, 8.11], [-6.288, -4.19, 8.747], [-1.301, -3.806, 8.772], [-6.301, -5.86, 8.831], [-3.792, -5.829, 8.855], [-8.735, -6.189, 8.865], [-3.787, -4.221, 8.87], [-1.176, -1.353, 8.93], [-3.86, -1.245, 8.946], [-6.313, -1.275, 9.03], [-1.247, -2.688, 9.687], [-5.068, -2.804, 10.117], [-2.506, -6.802, 10.265], [-7.601, -4.649, 10.277], [-2.547, -1.092, 10.378], [-7.539, -7.526, 10.713], [-5.018, -5.705, 10.868], [-2.574, -3.753, 11.04], [-7.529, -1.862, 11.082], [-6.369, -3.677, 11.933], [-8.915, -5.558, 11.948], [-3.886, -1.828, 11.971], [-3.878, -7.46, 11.974], [-3.131, -5.762, 12.242], [-3.157, -0.066, 12.271], [-5.612, -2.0, 12.273], [-8.155, -3.874, 12.338], [-6.92, -5.698, 13.131], [-6.915, -0.011, 13.161], [-4.423, -3.81, 13.17], [-1.91, -1.896, 13.205], [-6.935, -2.832, 14.067], [-1.911, -4.729, 14.07], [-4.429, -6.613, 14.063], [-4.427, -0.955, 14.07], [-5.637, -4.821, 14.951], [-8.147, -6.704, 14.946], [-0.594, -1.04, 14.965], [-3.119, -2.934, 14.966], [-1.341, -2.746, 15.329], [-3.864, -4.634, 15.321], [-6.384, -6.513, 15.315], [-6.379, -0.852, 15.317], [-7.586, -4.727, 16.23], [-2.551, -6.614, 16.22], [-2.555, -0.951, 16.221], [-5.072, -2.84, 16.226], [-7.585, -1.893, 17.099], [-2.552, -3.782, 17.102], [-5.072, -5.67, 17.098], [-5.069, -0.005, 17.095], [-6.382, -3.682, 18.006], [-8.895, -5.573, 18.005], [-3.858, -7.465, 17.994], [-3.864, -1.802, 18.001], [-8.146, -3.874, 18.377], [-3.111, -5.763, 18.356], [-3.119, -0.103, 18.354], [-5.636, -1.99, 18.372], [-6.943, -5.676, 19.256], [-6.933, 0.0, 19.257], [-1.909, -1.897, 19.255], [-4.426, -3.781, 19.261]]}, "structure_relaxed_in_r2scan": {"lattice_angstrom": [[-7.553, 0.0, 0.0], [-2.518, -7.553, 0.0], [-3.775, -2.211, 34.212]], "species": ["Ti", "Ti", "Ti", "Ti", "B", "B", "B", "B", "B", "B", "B", "B", "Ti", "Ti", "Ti", "Ti", "Ti", "Ti", "Ti", "Ti", "C", "C", "C", "C", "C", "C", "C", "C", "C", "C", "C", "C", "C", "C", "C", "C", "C", "C", "C", "C", "C", "C", "C", "C", "C", "C", "C", "C", "C", "C", "C", "C", "C", "C", "C", "C", "C", "C", "C", "C", "C", "C", "C", "C", "C", "C", "C", "C", "C", "C", "C", "C", "C", "C", "C", "C", "C", "C", "C", "C", "C", "C", "C", "C", "C", "C", "C", "C", "C", "C", "C", "C", "C", "C", "C", "C", "C", "C", "C", "C", "C", "C", "C", "C", "C", "C", "C", "C", "C", "C", "C", "C", "C", "C", "C", "C", "C", "C", "C", "C", "C", "C", "C", "C", "C", "C", "C", "C", "C", "C", "C", "C", "C", "C", "C", "C", "C", "C", "C", "C", "C", "C", "C", "C", "C", "C", "C", "C", "C", "C", "C", "C", "C", "C", "C", "C", "C", "C", "C", "C", "C", "C", "C", "C", "C", "C", "C", "C", "C", "C", "C", "C", "C", "C", "C", "C", "C", "C", "C", "C", "C", "C", "C", "C", "C", "C", "C", "C", "C", "C", "C", "C", "C", "C", "C", "C", "C", "C", "C", "C", "C", "C", "C", "C", "C", "C", "C", "C", "C", "C", "C", "C", "C", "C", "C", "C", "C", "C", "C", "C", "Ti", "Ti", "Ti", "Ti", "Ti", "Ti", "Ti", "Ti", "B", "B", "B", "B", "B", "B", "B", "B", "Ti", "Ti", "Ti", "Ti", "Ti", "Ti", "Ti", "Ti", "B", "B", "B", "B", "B", "B", "B", "B", "Ti", "Ti", "Ti", "Ti", "Ti", "Ti", "Ti", "Ti", "B", "B", "B", "B", "B", "B", "B", "B", "Ti", "Ti", "Ti", "Ti"], "cartesian_positions_angstrom": [[-8.221, -4.349, -14.111], [-3.161, -6.263, -14.061], [-5.654, -2.471, -14.057], [-3.155, -0.589, -14.039], [-6.898, -6.316, -13.238], [-4.364, -4.454, -13.179], [-1.902, -2.507, -13.18], [-6.912, -0.657, -13.162], [-7.657, -2.367, -12.873], [-2.626, -4.293, -12.861], [-5.137, -0.462, -12.852], [-5.12, -6.13, -12.835], [-6.296, -4.315, -11.967], [-8.884, -6.232, -11.915], [-1.276, -0.597, -11.803], [-3.765, -2.422, -11.684], [-1.289, -3.527, -11.253], [-6.353, -7.112, -11.14], [-6.293, -1.665, -11.18], [-3.774, -5.247, -11.011], [-7.54, -5.151, -10.59], [-5.044, -3.752, -9.893], [-2.595, -3.763, -9.832], [-7.469, -3.834, -9.822], [-2.53, -6.715, -9.763], [-4.95, -1.248, -9.769], [-7.585, -0.798, -9.745], [-2.51, -0.848, -9.745], [-7.614, -6.299, -9.721], [-5.01, -6.69, -9.669], [-3.8, -3.757, -8.972], [-1.279, -3.754, -8.978], [-6.257, -3.774, -8.964], [-6.27, -1.213, -8.926], [-1.25, -1.164, -8.905], [-3.758, -1.211, -8.894], [-3.774, -6.38, -8.866], [-8.838, -6.364, -8.892], [-6.294, -6.363, -8.867], [-1.255, -2.491, -8.073], [-6.295, -2.508, -8.053], [-8.842, -5.046, -8.06], [-3.787, -5.05, -8.046], [-3.762, -2.503, -8.03], [-6.268, -5.046, -8.041], [-8.787, -7.56, -7.961], [-1.254, -0.008, -7.908], [-6.323, -7.556, -7.935], [-7.55, -2.511, -7.157], [-2.513, -2.507, -7.143], [-7.557, -5.037, -7.159], [-5.033, -2.502, -7.145], [-2.526, -5.033, -7.15], [-5.031, -5.038, -7.136], [-7.541, -0.012, -7.076], [-5.041, -7.552, -7.07], [-5.041, -0.002, -7.072], [-7.556, -3.776, -6.261], [-2.516, -3.774, -6.254], [-5.039, -3.769, -6.252], [-2.513, -6.288, -6.227], [-7.551, -1.271, -6.218], [-7.558, -6.282, -6.223], [-2.519, -1.262, -6.216], [-5.04, -6.286, -6.213], [-5.04, -1.264, -6.214], [-6.297, -3.77, -5.355], [-1.259, -3.778, -5.358], [-3.779, -3.766, -5.358], [-3.774, -6.283, -5.336], [-1.259, -1.265, -5.332], [-6.296, -1.266, -5.332], [-8.815, -6.283, -5.336], [-6.299, -6.279, -5.334], [-3.779, -1.266, -5.332], [-1.258, -2.522, -4.453], [-8.81, -5.032, -4.451], [-6.296, -5.026, -4.451], [-3.776, -5.024, -4.454], [-3.776, -7.548, -4.449], [-3.777, -2.516, -4.449], [-6.296, -7.55, -4.449], [-6.295, -2.517, -4.449], [-6.294, 0.003, -4.447], [-2.518, -5.036, -3.561], [-2.518, -2.518, -3.561], [-7.553, -5.036, -3.561], [-7.553, -2.518, -3.561], [-7.553, 0.0, -3.561], [-5.036, -5.036, -3.561], [-5.036, -2.518, -3.561], [-5.036, 0.0, -3.561], [-2.518, 0.0, -3.561], [-2.518, -3.777, -2.67], [-2.518, -1.259, -2.67], [-7.553, -3.777, -2.67], [-7.553, -1.259, -2.67], [-2.518, -6.294, -2.67], [-5.036, -3.777, -2.67], [-5.036, -1.259, -2.67], [-7.553, -6.294, -2.67], [-5.036, -6.294, -2.67], [-8.812, -6.294, -1.78], [-1.259, -3.777, -1.78], [-6.294, -6.294, -1.78], [-6.294, -3.777, -1.78], [-6.294, -1.259, -1.78], [-3.777, -6.294, -1.78], [-3.777, -3.777, -1.78], [-3.777, -1.259, -1.78], [-1.259, -1.259, -1.78], [-8.812, -5.036, -0.89], [-1.259, -2.518, -0.89], [-6.294, -5.036, -0.89], [-6.294, -2.518, -0.89], [-6.294, 0.0, -0.89], [-3.777, -5.036, -0.89], [-3.777, -2.518, -0.89], [-3.777, 0.0, -0.89], [-1.259, 0.0, -0.89], [-7.553, -7.553, 0.0], [-7.553, -5.036, 0.0], [-5.036, -7.553, 0.0], [-5.036, -5.036, 0.0], [-5.036, -2.518, 0.0], [-2.518, -7.553, 0.0], [-2.518, -5.036, 0.0], [-2.518, -2.518, 0.0], [-7.553, -2.518, 0.0], [-7.553, -6.294, 0.89], [-7.553, -3.777, 0.89], [-5.036, -6.294, 0.89], [-5.036, -3.777, 0.89], [-5.036, -1.259, 0.89], [-2.518, -6.294, 0.89], [-2.518, -3.777, 0.89], [-2.518, -1.259, 0.89], [-7.553, -1.259, 0.89], [-3.777, -1.259, 1.78], [-6.294, -6.294, 1.78], [-1.259, -1.259, 1.78], [-3.777, -6.294, 1.78], [-3.777, -3.777, 1.78], [-6.294, -1.259, 1.78], [-8.812, -6.294, 1.78], [-8.812, -3.777, 1.78], [-6.294, -3.777, 1.78], [-6.294, -7.553, 2.67], [-6.294, -5.036, 2.67], [-3.777, -7.553, 2.67], [-3.777, -5.036, 2.67], [-3.777, -2.518, 2.67], [-8.812, -7.553, 2.67], [-8.812, -5.036, 2.67], [-1.259, -2.518, 2.67], [-6.294, -2.518, 2.67], [-2.518, -2.518, 3.561], [-2.518, 0.0, 3.561], [-7.553, -2.518, 3.561], [-2.518, -7.553, 3.561], [-2.518, -5.036, 3.561], [-5.036, -2.518, 3.561], [-7.553, -7.553, 3.561], [-7.553, -5.036, 3.561], [-5.036, -5.036, 3.561], [-7.553, -3.768, 4.445], [-7.552, -6.304, 4.442], [-2.515, -3.767, 4.444], [-2.52, -6.305, 4.442], [-5.036, -3.772, 4.444], [-5.033, -6.303, 4.446], [-5.032, -1.257, 4.46], [-2.514, -1.26, 4.463], [-7.555, -1.258, 4.465], [-3.771, -3.768, 5.329], [-8.814, -6.304, 5.321], [-3.772, -6.301, 5.334], [-6.296, -3.768, 5.328], [-1.261, -3.763, 5.334], [-6.295, -6.31, 5.329], [-6.291, -1.257, 5.354], [-3.772, -1.26, 5.358], [-1.262, -1.26, 5.371], [-6.302, -5.042, 6.174], [-3.758, -5.04, 6.186], [-8.807, -5.04, 6.176], [-6.291, -2.52, 6.247], [-3.781, -2.516, 6.256], [-8.807, -7.544, 6.248], [-1.258, -2.52, 6.272], [-3.776, -7.548, 6.264], [-3.763, -0.0, 6.26], [-5.03, -5.037, 7.011], [-7.577, -5.045, 7.046], [-2.482, -5.042, 7.065], [-7.526, -2.526, 7.158], [-5.043, -2.528, 7.151], [-2.545, -2.53, 7.171], [-7.538, -7.538, 7.138], [-2.516, -7.539, 7.155], [-5.027, -7.52, 7.191], [-7.55, -3.848, 7.976], [-5.031, -3.858, 7.974], [-2.543, -3.85, 8.001], [-7.53, -6.25, 8.008], [-5.028, -6.188, 8.014], [-2.49, -6.248, 8.035], [-7.516, -1.247, 8.072], [-2.537, -1.237, 8.089], [-5.057, -1.238, 8.083], [-6.266, -4.174, 8.778], [-1.317, -3.782, 8.829], [-6.285, -5.88, 8.858], [-3.806, -5.835, 8.856], [-8.724, -6.28, 8.88], [-3.789, -4.199, 8.874], [-1.173, -1.315, 8.932], [-3.854, -1.244, 8.944], [-6.302, -1.234, 9.004], [-1.244, -2.635, 9.699], [-5.031, -2.735, 10.12], [-2.512, -6.708, 10.287], [-7.61, -4.599, 10.248], [-2.547, -1.015, 10.364], [-7.538, -7.466, 10.799], [-5.053, -5.64, 10.915], [-2.587, -3.72, 11.026], [-7.552, -1.801, 11.075], [-6.375, -3.619, 11.945], [-8.913, -5.504, 11.962], [-3.883, -1.782, 11.972], [-3.877, -7.41, 11.983], [-3.133, -5.699, 12.272], [-3.158, 0.002, 12.292], [-5.62, -1.943, 12.289], [-8.155, -3.806, 12.346], [-6.928, -5.632, 13.148], [-6.908, 0.04, 13.167], [-4.419, -3.753, 13.171], [-1.923, -1.841, 13.219], [-6.943, -2.773, 14.064], [-1.917, -4.674, 14.068], [-4.434, -6.543, 14.068], [-4.437, -0.9, 14.068], [-5.643, -4.761, 14.957], [-8.151, -6.645, 14.944], [-0.601, -0.98, 14.957], [-3.127, -2.88, 14.967], [-1.354, -2.692, 15.338], [-3.875, -4.577, 15.336], [-6.391, -6.456, 15.325], [-6.388, -0.801, 15.328], [-7.598, -4.664, 16.224], [-2.56, -6.56, 16.214], [-2.558, -0.892, 16.221], [-5.088, -2.784, 16.222], [-7.6, -1.833, 17.104], [-2.558, -3.728, 17.104], [-5.082, -5.614, 17.098], [-5.083, 0.052, 17.1], [-6.39, -3.624, 17.994], [-8.906, -5.523, 17.994], [-3.872, -7.409, 17.983], [-3.876, -1.746, 17.987], [-8.151, -3.813, 18.377], [-3.119, -5.704, 18.362], [-3.128, -0.046, 18.354], [-5.642, -1.929, 18.368], [-6.956, -5.623, 19.254], [-6.942, 0.06, 19.258], [-1.92, -1.844, 19.254], [-4.433, -3.712, 19.255]]}}, {"contact_face": "(100)", "contact_strains_percent": [6.2, -3.3], "area_angstrom2": 57.1, "formula": "C159B32Ti40", "electron_barrier_eV": 3.85, "hole_barrier_eV": 1.45, "interface_energy_J_per_m2": 3.11, "rough_electron_barriers_at_the_semiconductors_upper_and_lower_faces_from_the_field_in_its_middle_eV": [3.8, 3.9], "k_mesh": [6, 4, 1], "largest_force_eV_per_angstrom": 0.231, "relaxation_settled": true, "thickest_mixed_layer_angstrom": 0.0, "contact_atoms": 72, "contact_atoms_over_3.6_angstrom_from_the_semiconductors": 40, "structure_from_the_learned_potential": {"lattice_angstrom": [[2.518, 5.035, 0.0], [-10.071, 2.518, 0.0], [2.818, 0.322, 30.241]], "species": ["Ti", "Ti", "Ti", "Ti", "B", "B", "B", "B", "B", "B", "B", "B", "Ti", "Ti", "Ti", "Ti", "Ti", "Ti", "Ti", "Ti", "C", "C", "C", "C", "C", "C", "C", "C", "C", "C", "C", "C", "C", "C", "C", "C", "C", "C", "C", "C", "C", "C", "C", "C", "C", "C", "C", "C", "C", "C", "C", "C", "C", "C", "C", "C", "C", "C", "C", "C", "C", "C", "C", "C", "C", "C", "C", "C", "C", "C", "C", "C", "C", "C", "C", "C", "C", "C", "C", "C", "C", "C", "C", "C", "C", "C", "C", "C", "C", "C", "C", "C", "C", "C", "C", "C", "C", "C", "C", "C", "C", "C", "C", "C", "C", "C", "C", "C", "C", "C", "C", "C", "C", "C", "C", "C", "C", "C", "C", "C", "C", "C", "C", "C", "C", "C", "C", "C", "C", "C", "C", "C", "C", "C", "C", "C", "C", "C", "C", "C", "C", "C", "C", "C", "C", "C", "C", "C", "C", "C", "C", "C", "C", "C", "C", "C", "C", "C", "C", "C", "C", "C", "C", "C", "C", "C", "C", "C", "C", "C", "C", "C", "C", "C", "C", "C", "C", "C", "C", "Ti", "Ti", "Ti", "Ti", "Ti", "Ti", "Ti", "Ti", "B", "B", "B", "B", "B", "B", "B", "B", "Ti", "Ti", "Ti", "Ti", "Ti", "Ti", "Ti", "Ti", "B", "B", "B", "B", "B", "B", "B", "B", "Ti", "Ti", "Ti", "Ti", "Ti", "Ti", "Ti", "Ti", "B", "B", "B", "B", "B", "B", "B", "B", "Ti", "Ti", "Ti", "Ti"], "cartesian_positions_angstrom": [[-5.174, 2.353, -12.07], [-2.001, 2.957, -12.041], [-5.811, 6.754, -12.028], [1.138, 3.601, -12.016], [-5.487, 4.493, -11.172], [-2.333, 5.085, -11.172], [-8.627, 3.816, -11.099], [-1.69, 0.688, -11.087], [-3.78, 3.871, -10.871], [-0.611, 4.438, -10.779], [-6.928, 3.26, -10.78], [0.003, 0.1, -10.686], [-3.512, 1.52, -10.0], [-4.054, 6.029, -9.995], [-7.296, 5.308, -9.783], [-0.213, 2.27, -9.76], [-5.233, 3.465, -9.148], [-2.297, 4.076, -9.138], [-8.534, 2.677, -8.932], [1.012, 4.9, -8.914], [1.263, 2.516, -8.125], [-6.243, 5.123, -8.046], [-1.305, 2.412, -8.041], [-1.166, 5.514, -7.966], [-6.378, 2.042, -7.958], [-3.78, 5.375, -7.931], [-3.764, 2.173, -7.928], [0.002, 2.509, -7.221], [-7.547, 5.047, -7.221], [-10.066, 2.517, -7.164], [-5.055, 5.058, -7.134], [-2.49, 2.488, -7.13], [-2.516, 5.11, -7.108], [-5.032, 2.437, -7.109], [-0.005, 5.124, -7.057], [-7.544, 2.438, -7.059], [-7.56, 6.314, -6.292], [0.021, 1.24, -6.292], [-0.031, 3.803, -6.283], [-7.529, 3.755, -6.278], [-5.032, 3.763, -6.257], [-2.524, 3.788, -6.258], [-2.462, 1.27, -6.158], [-5.082, 6.286, -6.166], [-5.038, 1.257, -6.146], [-8.797, 3.78, -5.372], [1.245, 3.782, -5.386], [-3.778, 3.773, -5.35], [-1.269, 3.778, -5.356], [-6.289, 3.779, -5.356], [-6.318, 6.288, -5.326], [-1.222, 1.268, -5.321], [-3.793, 6.287, -5.295], [-3.76, 1.265, -5.303], [-8.812, 5.045, -4.475], [1.266, 5.03, -4.457], [-8.82, 2.522, -4.458], [-1.248, 2.524, -4.449], [-6.305, 5.033, -4.449], [-6.297, 2.525, -4.443], [-1.256, 5.032, -4.444], [-3.781, 5.03, -4.441], [-3.772, 2.515, -4.442], [-7.553, 2.518, -3.561], [-7.553, 5.036, -3.561], [-5.036, 2.518, -3.561], [-5.036, 5.036, -3.561], [-2.518, 2.518, -3.561], [-2.518, 5.036, -3.561], [0.0, 0.0, -3.561], [0.0, 2.518, -3.561], [0.0, 5.036, -3.561], [-7.553, 3.777, -2.67], [-7.553, 6.294, -2.67], [-5.036, 3.777, -2.67], [-5.036, 6.294, -2.67], [-2.518, 3.777, -2.67], [-5.036, 1.259, -2.67], [0.0, 1.259, -2.67], [0.0, 3.777, -2.67], [-2.518, 1.259, -2.67], [-3.777, 6.294, -1.78], [-6.294, 3.777, -1.78], [-3.777, 1.259, -1.78], [-3.777, 3.777, -1.78], [-1.259, 1.259, -1.78], [-1.259, 3.777, -1.78], [-6.294, 6.294, -1.78], [-8.812, 3.777, -1.78], [1.259, 3.777, -1.78], [-6.294, 2.518, -0.89], [-6.294, 5.036, -0.89], [-3.777, 2.518, -0.89], [-3.777, 5.036, -0.89], [-1.259, 2.518, -0.89], [-1.259, 5.036, -0.89], [-8.812, 2.518, -0.89], [1.259, 2.518, -0.89], [1.259, 5.036, -0.89], [-2.518, 5.036, 0.0], [-5.036, 2.518, 0.0], [0.0, 5.036, 0.0], [-2.518, 2.518, 0.0], [0.0, 0.0, 0.0], [0.0, 2.518, 0.0], [-5.036, 5.036, 0.0], [-7.553, 2.518, 0.0], [-7.553, 5.036, 0.0], [-2.518, 6.294, 0.89], [-5.036, 3.777, 0.89], [-2.518, 1.259, 0.89], [-2.518, 3.777, 0.89], [0.0, 1.259, 0.89], [0.0, 3.777, 0.89], [-5.036, 6.294, 0.89], [-7.553, 3.777, 0.89], [-7.553, 6.294, 0.89], [-1.259, 3.777, 1.78], [-3.777, 1.259, 1.78], [1.259, 3.777, 1.78], [-1.259, 1.259, 1.78], [-6.294, 6.294, 1.78], [-8.812, 3.777, 1.78], [-3.777, 3.777, 1.78], [-3.777, 6.294, 1.78], [-6.294, 3.777, 1.78], [-1.259, 5.036, 2.67], [-3.777, 2.518, 2.67], [1.259, 5.036, 2.67], [-1.259, 2.518, 2.67], [-8.812, 2.518, 2.67], [1.259, 2.518, 2.67], [-3.777, 5.036, 2.67], [-6.294, 2.518, 2.67], [-6.294, 5.036, 2.67], [0.0, 2.518, 3.561], [0.0, 5.036, 3.561], [-7.553, 5.036, 3.561], [0.0, 0.0, 3.561], [-5.036, 5.036, 3.561], [-7.553, 2.518, 3.561], [-2.518, 2.518, 3.561], [-2.518, 5.036, 3.561], [-5.036, 2.518, 3.561], [0.023, 3.79, 4.421], [-5.066, 3.763, 4.422], [-2.523, 3.776, 4.413], [-7.606, 3.772, 4.441], [-7.515, 6.299, 4.444], [-5.027, 6.285, 4.474], [-0.014, 1.269, 4.474], [-2.514, 1.264, 4.48], [-2.523, 6.288, 4.482], [-3.792, 3.762, 5.268], [-1.249, 3.796, 5.269], [-6.379, 3.753, 5.281], [1.328, 3.799, 5.286], [-3.777, 1.261, 5.381], [-3.785, 6.267, 5.391], [-1.252, 1.287, 5.394], [-6.265, 6.258, 5.407], [-8.851, 3.813, 5.412], [-6.298, 4.919, 6.194], [1.254, 2.631, 6.198], [-1.255, 4.984, 6.236], [-3.779, 2.572, 6.235], [-3.771, 4.927, 6.246], [-1.268, 2.626, 6.244], [-6.334, 2.525, 6.253], [1.301, 5.027, 6.251], [-8.814, 2.518, 6.354], [-5.06, 2.834, 7.023], [0.028, 4.729, 7.025], [-5.159, 4.474, 7.069], [0.122, 3.079, 7.084], [-2.533, 4.649, 7.101], [-2.504, 2.903, 7.105], [-7.593, 7.46, 7.21], [-7.513, 2.595, 7.216], [-7.562, 5.05, 8.028], [-3.781, 1.266, 8.289], [-0.838, 1.751, 8.331], [-4.2, 5.771, 8.345], [-8.816, 2.518, 8.884], [-5.639, 3.26, 9.066], [0.551, 4.286, 9.092], [-2.532, 3.785, 9.197], [-5.984, 5.504, 9.918], [0.925, 2.187, 9.924], [-2.817, 6.146, 10.039], [-2.259, 1.624, 10.047], [-7.7, 6.019, 10.254], [-0.786, 2.844, 10.327], [-3.93, 2.3, 10.353], [-4.545, 6.747, 10.352], [-7.376, 3.931, 11.209], [-0.466, 0.729, 11.218], [-4.238, 4.594, 11.24], [-1.097, 5.171, 11.247], [0.8, 3.281, 12.076], [-6.13, 6.444, 12.09], [-2.356, 2.669, 12.13], [-5.495, 2.059, 12.138], [-8.954, 3.521, 12.998], [-5.816, 4.172, 13.012], [0.487, 5.394, 13.014], [-2.664, 4.786, 13.029], [-0.948, 4.181, 13.376], [2.193, 4.811, 13.364], [-4.106, 3.576, 13.378], [-7.256, 2.943, 13.375], [-0.632, 1.893, 14.275], [-7.566, 5.054, 14.279], [-3.782, 1.266, 14.284], [-4.419, 5.686, 14.288], [0.63, 4.414, 15.151], [-8.821, 2.532, 15.15], [-2.526, 3.788, 15.151], [-5.681, 3.168, 15.15], [0.943, 2.296, 16.06], [-5.994, 5.452, 16.069], [-2.207, 1.67, 16.05], [-2.851, 6.09, 16.057], [-0.767, 2.887, 16.406], [-7.69, 6.035, 16.428], [-3.93, 2.272, 16.41], [-4.556, 6.68, 16.433], [-0.443, 0.782, 17.331], [-7.38, 3.919, 17.359], [-1.097, 5.192, 17.29], [-4.248, 4.56, 17.324]]}, "structure_relaxed_in_r2scan": {"lattice_angstrom": [[2.518, 5.035, 0.0], [-10.071, 2.518, 0.0], [2.842, 0.315, 30.237]], "species": ["Ti", "Ti", "Ti", "Ti", "B", "B", "B", "B", "B", "B", "B", "B", "Ti", "Ti", "Ti", "Ti", "Ti", "Ti", "Ti", "Ti", "C", "C", "C", "C", "C", "C", "C", "C", "C", "C", "C", "C", "C", "C", "C", "C", "C", "C", "C", "C", "C", "C", "C", "C", "C", "C", "C", "C", "C", "C", "C", "C", "C", "C", "C", "C", "C", "C", "C", "C", "C", "C", "C", "C", "C", "C", "C", "C", "C", "C", "C", "C", "C", "C", "C", "C", "C", "C", "C", "C", "C", "C", "C", "C", "C", "C", "C", "C", "C", "C", "C", "C", "C", "C", "C", "C", "C", "C", "C", "C", "C", "C", "C", "C", "C", "C", "C", "C", "C", "C", "C", "C", "C", "C", "C", "C", "C", "C", "C", "C", "C", "C", "C", "C", "C", "C", "C", "C", "C", "C", "C", "C", "C", "C", "C", "C", "C", "C", "C", "C", "C", "C", "C", "C", "C", "C", "C", "C", "C", "C", "C", "C", "C", "C", "C", "C", "C", "C", "C", "C", "C", "C", "C", "C", "C", "C", "C", "C", "C", "C", "C", "C", "C", "C", "C", "C", "C", "C", "C", "Ti", "Ti", "Ti", "Ti", "Ti", "Ti", "Ti", "Ti", "B", "B", "B", "B", "B", "B", "B", "B", "Ti", "Ti", "Ti", "Ti", "Ti", "Ti", "Ti", "Ti", "B", "B", "B", "B", "B", "B", "B", "B", "Ti", "Ti", "Ti", "Ti", "Ti", "Ti", "Ti", "Ti", "B", "B", "B", "B", "B", "B", "B", "B", "Ti", "Ti", "Ti", "Ti"], "cartesian_positions_angstrom": [[-5.172, 2.33, -12.07], [-2.001, 2.928, -12.06], [-5.807, 6.726, -12.051], [1.116, 3.574, -12.056], [-5.506, 4.471, -11.198], [-2.343, 5.069, -11.184], [-8.614, 3.816, -11.149], [-1.684, 0.698, -11.126], [-3.78, 3.844, -10.87], [-0.635, 4.406, -10.805], [-6.908, 3.247, -10.825], [0.006, 0.074, -10.706], [-3.486, 1.494, -10.01], [-4.088, 6.01, -10.008], [-7.324, 5.307, -9.859], [-0.236, 2.249, -9.854], [-5.271, 3.475, -9.139], [-2.274, 4.056, -9.115], [-8.563, 2.697, -8.943], [1.032, 4.86, -8.924], [1.258, 2.52, -8.132], [-6.264, 5.105, -8.057], [-1.286, 2.44, -8.053], [-1.177, 5.535, -7.954], [-6.376, 2.018, -7.96], [-3.777, 5.415, -7.92], [-3.774, 2.143, -7.923], [-0.0, 2.515, -7.217], [-7.548, 5.038, -7.219], [-10.063, 2.519, -7.14], [-5.054, 5.061, -7.132], [-2.495, 2.491, -7.129], [-2.516, 5.129, -7.093], [-5.035, 2.428, -7.094], [0.002, 5.123, -7.056], [-7.556, 2.43, -7.057], [-7.568, 6.304, -6.287], [0.02, 1.251, -6.285], [-0.018, 3.801, -6.285], [-7.534, 3.752, -6.285], [-5.039, 3.761, -6.266], [-2.518, 3.794, -6.263], [-2.463, 1.277, -6.166], [-5.088, 6.276, -6.168], [-5.034, 1.261, -6.13], [-8.796, 3.774, -5.372], [1.246, 3.777, -5.372], [-3.78, 3.777, -5.36], [-1.257, 3.781, -5.358], [-6.296, 3.775, -5.358], [-6.324, 6.285, -5.327], [-1.226, 1.271, -5.324], [-3.795, 6.282, -5.294], [-3.755, 1.275, -5.293], [-8.812, 5.034, -4.472], [1.267, 5.034, -4.459], [-8.82, 2.519, -4.456], [-1.249, 2.525, -4.451], [-6.304, 5.032, -4.451], [-6.3, 2.52, -4.445], [-1.254, 5.037, -4.445], [-3.782, 5.028, -4.441], [-3.771, 2.528, -4.439], [-7.553, 2.518, -3.561], [-7.553, 5.036, -3.561], [-5.036, 2.518, -3.561], [-5.036, 5.036, -3.561], [-2.518, 2.518, -3.561], [-2.518, 5.036, -3.561], [0.0, 0.0, -3.561], [0.0, 2.518, -3.561], [0.0, 5.036, -3.561], [-7.553, 3.777, -2.67], [-7.553, 6.294, -2.67], [-5.036, 3.777, -2.67], [-5.036, 6.294, -2.67], [-2.518, 3.777, -2.67], [-5.036, 1.259, -2.67], [0.0, 1.259, -2.67], [0.0, 3.777, -2.67], [-2.518, 1.259, -2.67], [-3.777, 6.294, -1.78], [-6.294, 3.777, -1.78], [-3.777, 1.259, -1.78], [-3.777, 3.777, -1.78], [-1.259, 1.259, -1.78], [-1.259, 3.777, -1.78], [-6.294, 6.294, -1.78], [-8.812, 3.777, -1.78], [1.259, 3.777, -1.78], [-6.294, 2.518, -0.89], [-6.294, 5.036, -0.89], [-3.777, 2.518, -0.89], [-3.777, 5.036, -0.89], [-1.259, 2.518, -0.89], [-1.259, 5.036, -0.89], [-8.812, 2.518, -0.89], [1.259, 2.518, -0.89], [1.259, 5.036, -0.89], [-2.518, 5.036, 0.0], [-5.036, 2.518, 0.0], [0.0, 5.036, 0.0], [-2.518, 2.518, 0.0], [0.0, 0.0, 0.0], [0.0, 2.518, 0.0], [-5.036, 5.036, 0.0], [-7.553, 2.518, 0.0], [-7.553, 5.036, 0.0], [-2.518, 6.294, 0.89], [-5.036, 3.777, 0.89], [-2.518, 1.259, 0.89], [-2.518, 3.777, 0.89], [0.0, 1.259, 0.89], [0.0, 3.777, 0.89], [-5.036, 6.294, 0.89], [-7.553, 3.777, 0.89], [-7.553, 6.294, 0.89], [-1.259, 3.777, 1.78], [-3.777, 1.259, 1.78], [1.259, 3.777, 1.78], [-1.259, 1.259, 1.78], [-6.294, 6.294, 1.78], [-8.812, 3.777, 1.78], [-3.777, 3.777, 1.78], [-3.777, 6.294, 1.78], [-6.294, 3.777, 1.78], [-1.259, 5.036, 2.67], [-3.777, 2.518, 2.67], [1.259, 5.036, 2.67], [-1.259, 2.518, 2.67], [-8.812, 2.518, 2.67], [1.259, 2.518, 2.67], [-3.777, 5.036, 2.67], [-6.294, 2.518, 2.67], [-6.294, 5.036, 2.67], [0.0, 2.518, 3.561], [0.0, 5.036, 3.561], [-7.553, 5.036, 3.561], [0.0, 0.0, 3.561], [-5.036, 5.036, 3.561], [-7.553, 2.518, 3.561], [-2.518, 2.518, 3.561], [-2.518, 5.036, 3.561], [-5.036, 2.518, 3.561], [0.021, 3.79, 4.419], [-5.061, 3.762, 4.417], [-2.522, 3.778, 4.401], [-7.592, 3.778, 4.45], [-7.52, 6.293, 4.454], [-5.027, 6.285, 4.475], [-0.006, 1.271, 4.484], [-2.518, 1.265, 4.484], [-2.514, 6.286, 4.488], [-3.79, 3.766, 5.253], [-1.258, 3.798, 5.246], [-6.358, 3.755, 5.291], [1.322, 3.798, 5.303], [-3.773, 1.261, 5.394], [-3.781, 6.266, 5.395], [-1.261, 1.291, 5.399], [-6.256, 6.269, 5.398], [-8.84, 3.804, 5.411], [-6.278, 4.94, 6.202], [1.238, 2.618, 6.233], [-1.258, 4.972, 6.213], [-3.783, 2.587, 6.216], [-3.779, 4.914, 6.237], [-1.27, 2.649, 6.228], [-6.322, 2.528, 6.247], [1.291, 5.024, 6.255], [-8.808, 2.515, 6.34], [-5.052, 2.846, 7.027], [0.011, 4.702, 7.022], [-5.132, 4.444, 7.084], [0.062, 3.088, 7.04], [-2.528, 4.62, 7.089], [-2.516, 2.944, 7.086], [-7.563, 7.488, 7.216], [-7.526, 2.584, 7.211], [-7.431, 4.999, 7.984], [-3.769, 1.246, 8.264], [-0.793, 1.701, 8.255], [-4.2, 5.839, 8.274], [-8.799, 2.509, 8.972], [-5.623, 3.234, 9.109], [0.579, 4.26, 9.086], [-2.514, 3.746, 9.208], [-5.926, 5.488, 9.94], [0.938, 2.161, 9.902], [-2.792, 6.111, 10.028], [-2.231, 1.579, 10.02], [-7.654, 6.024, 10.256], [-0.769, 2.816, 10.311], [-3.91, 2.265, 10.339], [-4.516, 6.705, 10.36], [-7.35, 3.907, 11.21], [-0.446, 0.699, 11.211], [-4.214, 4.558, 11.224], [-1.062, 5.132, 11.222], [0.835, 3.243, 12.057], [-6.099, 6.423, 12.092], [-2.333, 2.637, 12.112], [-5.473, 2.035, 12.127], [-8.935, 3.506, 12.988], [-5.783, 4.157, 12.998], [0.511, 5.376, 12.995], [-2.636, 4.768, 13.005], [-0.928, 4.143, 13.355], [2.21, 4.775, 13.359], [-4.079, 3.54, 13.361], [-7.233, 2.904, 13.363], [-0.613, 1.87, 14.25], [-7.548, 5.026, 14.253], [-3.763, 1.24, 14.253], [-4.388, 5.664, 14.263], [0.647, 4.388, 15.142], [-8.808, 2.506, 15.142], [-2.499, 3.76, 15.14], [-5.654, 3.142, 15.139], [0.955, 2.258, 16.034], [-5.973, 5.413, 16.04], [-2.189, 1.632, 16.036], [-2.824, 6.052, 16.031], [-0.748, 2.87, 16.395], [-7.669, 6.013, 16.403], [-3.9, 2.25, 16.393], [-4.53, 6.664, 16.41], [-0.421, 0.75, 17.312], [-7.352, 3.889, 17.32], [-1.077, 5.159, 17.273], [-4.226, 4.535, 17.29]]}}], "notes_on_the_results": {"notes": ["the search could add or remove atoms at the chemical potentials given, as if from a reservoir, and the interface energy includes what that gained; had the two crystals been their only source, with pure elements left over, the same cells would give 4.31 J/m², or less if those elements reacted in turn"]}, "run_times": ["structure search with the learned potential PET-MAD, 3 runs (231 to 272 atoms): 1,776 to 1,992 s each on 16 vCPUs (AMD EPYC).", "r²SCAN relaxation in our DFT code, 2 runs (231 to 272 atoms): 359 to 1,000 s each on 16 vCPUs (AMD EPYC, Intel Xeon).", "r²SCAN single point in our DFT code (272 atoms): 1,409 s on 16 vCPUs (Intel Xeon).", "r²SCAN single point in our DFT code (231 atoms): 367 s on 16 vCPUs (Intel Xeon)."]}